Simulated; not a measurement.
{"formula": "AgZnInSe3", "space_group": "Cm", "property": "point defect", "of": {"defect": "Ag vacancy"}, "method": {"name": "r²SCAN+rVV10 supercell at one k-point, searched from several starting structures in PBEsol, corrected for its size, and set against HSE06's band edges", "program": "VASP 6.6.1, with our DFT code for the band edges and the permittivity, and pydefect 0.10.1 for the correction", "known_error": "This sort of defect wasn't checked systematically, but donors' levels deeper than 0.1 eV were 0.4 eV from measured ones on average, and anion vacancies' 0.6 eV; formation energies were 0.5 eV off for Schottky and Frenkel pairs, nearly all in halides, and a like calculation of neutral oxygen vacancies was 0.8 eV off."}, "notes": ["Charges from +1 to −1 were calculated, in a supercell of 48 atoms whose images lie 10.2 Å apart. There, at one mean-value k-point, away from Γ, VASP relaxed seven defect structures with PBEsol, and then, with r²SCAN+rVV10, the best at each charge that the defect held. A relaxation stops, often at its first step in the second functional, once it is predicted to gain under 4 meV more in the first or 8 meV in the second, and that gain is counted. One that runs out of steps may have up to 50 meV left. The size correction (after Kumagai and Oba) uses a static permittivity of 9.7 to 10.5 by axis, from our DFT code's perturbation theory with r²SCAN. That functional gives this crystal a direct gap of only 0.42 eV, so the permittivity is a rough one, from a coarse k-mesh that avoids the points of high symmetry.", "The remaining notes are on the crystal's structure and ground state.", "r²SCAN+rVV10 puts Cu's and Ag's filled d levels too high, so such a compound's gap is typically 0.6 to 1.1 eV too narrow, and can close."], "caution": "Some of these results are doubtful; see the notes after them.", "structure": {"cell": {"a": 13.861, "b": 4.132, "c": 5.985, "beta": 115.6}, "sites": [["Ag", "2a", 0, 0, 0], ["Zn", "2a", 0.3405, 0, 0.3465], ["In", "2a", 0.6696, 0, 0.6629], ["Se", "2a", 0.1792, 0, 0.9424], ["Se", "2a", 0.496, 0, 0.2661], ["Se", "2a", 0.8344, 0, 0.5642]], "relaxed_in": "r²SCAN+rVV10", "starting_structure": "a calculated one, made by putting other elements into a structure from the Materials Project or the Crystallography Open Database and relaxing it with the learned potential PET-OMat"}, "values": {"host_band_gap_eV": 0.95, "stable_charges": [0, -1], "further_charges_may_be_stable": true, "transition_levels": [{"charges": "0/-1", "above_valence_band_eV": null, "below_conduction_band_eV": null}], "formation_energy_with_fermi_level_at_valence_band_top_eV": {"+1": 1.31, "0": null, "-1": 0.78}, "formation_energy_with_fermi_level_in_mid_gap_eV": 0.3, "growth_for_these_energies": {"favours_the_defect": "most", "chemical_potentials_from_elements_at_0_K_eV": {"Ag": -0.24}, "in_equilibrium_with": ["the phases into which the crystal would decompose, in its place", "solid ZnSe from the Materials Project", "solid AgInSe₂ from the Materials Project", "solid AgSe₂ (structure by analogy)", "solid ZnIn₂Se₄ from the Materials Project"]}, "opposite_growth": {"chemical_potentials_from_elements_at_0_K_eV": {"Ag": 0.0}, "in_equilibrium_with": ["the phases into which the crystal would decompose, in its place", "elemental Ag"], "adds_to_formation_energy_eV": 0.24}}, "ground_state": {"method": "r²SCAN+rVV10", "program": "our DFT code", "energy_above_hull_meV_per_atom": 18, "magnetic_order": "none"}, "notes_on_the_results": {"notes": ["Aligned by the mean electrostatic potential, HSE06's valence-band top lies 0.36 eV below r²SCAN+rVV10's, and its conduction-band bottom 0.24 eV above r²SCAN+rVV10's, whose gap is 0.35 eV with the supercell's settings. Unless it is said below, a deep level stays put while those edges move, so its depth changes by that edge's shift.", "The level (0/−1) isn't settled: at a charge of 0, the search for a trapped hole found only one that has at most a quarter of its orbital on any one atom, and whose depth this method can't give. It isn't known whether the defect can turn positive.", "At a charge of −1, its 4 nearest Se (at first 2.62 to 2.65 Å away) move about 0.2 Å inwards.", "At a charge of +1 it or the atoms near it can rearrange, but the best such structure that was found misses being stable by 0.64 eV where it comes nearest: its 4 nearest Se (at first 2.62 to 2.65 Å away) move by 0.2 to 0.6 Å inwards, and two Se have formed a bond of 2.45 Å.", "These energies put the crystal 18 meV per atom above its competing phases of other formulas, which is within the functional's error, so it is taken as level with them, which narrows the chemical potentials' range or fixes them.", "These further numbers aren't settled. At a charge of 0 the search for a trapped hole found one that is bound by 0.05 eV, but only 24% of it lies on its leading atom. The distortion that traps the hole costs 0.15 eV, so that its light would peak at 0.74 eV.", "These numbers aren't settled, and are only for information. With the Fermi level at the valence-band top, the formation energy came out at 0.67 eV or less at a charge of 0. A bound isn't a run's energy, but that of the next charge with a weakly bound carrier added.", "With the Fermi level less than 0.17 eV below the conduction-band bottom its energy is below zero, so it would form until it had pushed the Fermi level back."]}, "run_times": {"this_property": ["Our DFT code, r²SCAN single point, 2 runs (6 atoms): 14 s (64 k-points) and 22 s (243 k-points) on 4 vCPUs (AMD EPYC).", "Our DFT code, r²SCAN single point with band energies (6 atoms, 144 k-points, bands at 283 k-points): 15 s on 16 vCPUs (AMD EPYC).", "Our DFT code, r²SCAN single point with band energies, 2 runs (6 atoms): 9 s (135 k-points, bands at 4 k-points) and 14 s (144 k-points, bands at 10 k-points) on 4 vCPUs (AMD EPYC).", "Our DFT code, HSE06 single point with band energies (6 atoms, 135 k-points, bands at 1 k-point): 85 s on 16 vCPUs (AMD EPYC).", "Our DFT code, HSE06 single point (6 atoms, 135 k-points): 72 s on 16 vCPUs (AMD EPYC).", "Our DFT code, r²SCAN DFPT permittivity and Born charges with their ground state (6 atoms, 48 k-points): 2.8 min on 4 vCPUs (AMD EPYC).", "Our DFT code, r²SCAN DFPT Γ-point phonons with their ground state (6 atoms, 48 k-points): 4.2 min on 16 vCPUs (AMD EPYC).", "pydefect, finite-size charge corrections, 12 runs: 2 to 3 s each on 4 vCPUs (AMD EPYC), summing to 28 s.", "Its runs, timed or not, include those on the perfect crystal, and any on an element, but not those behind its hull of competing phases."]}}